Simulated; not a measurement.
{"formula": "PtSb2", "space_group": "Pa-3", "property": "sound speeds, the Debye temperature, and rough estimates of the thermal conductivity", "method": {"name": "Christoffel's equation for sound, starting from the crystal as relaxed in MS2", "program": "VASP 6.6.1", "run_in": "MS2", "by_quantity": ["Debye temperature, longitudinal speed of sound, transverse speed of sound: MS2, from the elastic constants"], "in_general": "The elastic constants, from strained cells in the ground state's own method, give the speeds and the Debye temperature. Cahill's model gives the conductivity of a glass, and Slack's formula a rough one for the crystal, with no scattering calculated and the anharmonicity guessed from Poisson's ratio. In our test on 51 measured crystals, with r²SCAN's elastic constants, Slack's was typically off by a factor of 2.6, either way. The ground state's own program gives the stresses. Our own scripts fit the elastic constants to them, and apply the published formulas."}, "structure": {"cell": {"a": 6.464}, "sites": [["Pt", "4a", 0, 0, 0], ["Sb", "8c", 0.374, 0.374, 0.374]], "relaxed_in": "MS2", "starting_structure": "a measured one from the Crystallography Open Database"}, "values": {"longitudinal_sound_speed_of_a_polycrystal_in_km/s": 4.43, "shear_sound_speed_of_a_polycrystal_in_km/s": 2.49, "Debye_mean_of_the_sound_speeds_in_km/s": 2.76, "highest_sound_speed_in_any_direction_in_km/s": 4.77, "lowest_sound_speed_in_any_direction_in_km/s": 2.24, "acoustic_impedance_of_a_polycrystal_in_MRayl": 47.8, "Debye_temperature_from_the_elastic_constants_in_K": 291, "least_lattice_thermal_conductivity_at_300_K_by_Cahill's_model_in_W/(m_K)": 0.62, "lattice_thermal_conductivity_at_300_K_by_Slack's_formula_in_W/(m_K)": null}, "notes_on_the_results": {"notes": ["Sound, from the elastic constants by VASP's MS2: in a polycrystal 4.43 km/s lengthwise and 2.49 in shear, from a bulk modulus of 123 GPa, a shear modulus of 67.0 GPa and a density of 10.79 g/cm³. Its acoustic impedance is 47.8 MRayl.", "The three waves' speeds in km/s are 4.77, 2.24 and 2.24 along a. Over all directions they range from 2.24 to 4.77.", "Debye temperature: 291 K, from a mean speed of 2.76 km/s, which is over the single crystal's directions and weights the slowest waves most.", "Cahill's model gives 0.62 W/(m K) at 300 K for the conductivity that its lattice would have as a glass, which is roughly the least that it could have.", "In MS2 it is a metal, whose electrons carry and scatter heat, so Slack's estimate is left out."]}, "run_times": {"this_calculation": ["The learned potential PET-OMat, finite-difference Hessian to precondition DFT's relaxation, 2 runs (12 atoms): 12 to 13 s each on 4 vCPUs (AMD EPYC).", "VASP, MS2 relaxation in a fixed cell for the elastic constants, 2 runs (12 atoms, 9×9×9 k-mesh): 43 min (5 steps) and 49 min (4 steps) on 32 vCPUs.", "Together these used 49 vCPU-hours."]}}